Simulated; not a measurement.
{"formula": "TlCaVBr6", "space_group": "C2/c", "property": "orbital make-up of the electronic states", "method": {"name": "r²SCAN+U+rVV10 (U = 1 eV on V), with Löwdin's projections of the states", "program": "our DFT code", "known_error": "In our tests on eleven compounds of Cr to Ni, VASP's U, which acts on other orbitals than our DFT code's, gave the d states 1 to 9 points more of the valence edge, in one made the lowest empty state another band's, and moved the d states' centre up by up to 0.4 eV and the anion's p down by up to 0.6 in the five where those were compared, while another choice of orbitals often changes a share by 10 to 60% of itself."}, "notes": ["Our DFT code projects the states on free atoms' orbitals, made orthogonal by Löwdin's method, and our own script averages over energy, so counts and shares are approximate.", "A shell's centre is the mean energy of the middle 80% of its filled states, over all its element's atoms, and its marks are the means around their 10% and 90% points. Its count includes its share of the bonds, so a formally empty shell has one too.", "Energies are from the valence-band top, and states are counted down to −17 eV. A shell may have gaps between its marks, so its centre is a mean and needn't be a level. Weight in a distant band can pull a mark far out, and the centre too.", "The U lowers the filled states of the shell that it acts on and raises the empty ones, so these figures depend on its size.", "The shares of the highest filled and the lowest empty state are means over any states that are degenerate with them. Those within 0.3 eV can differ, since a flatter band nearby can outweigh that state.", "The rest of the states lies in shells that aren't named, such as most elements' outer s, or in no orbital, as between the atoms. Most metals' empty p shells aren't projected on, so their neighbours' counts and shares take in part of that weight.", "The empty d shell of Ca is projected on for the shares, and not for the counts.", "The d shell of Ca is wide enough to take in part of the neighbours' states, so its weight in the filled states can be too high.", "These states are calculated without spin–orbit coupling, which would split Br 4p and Tl 6p.", "The remaining notes are on the crystal's structure and ground state.", "The crystal's structure is within 0.1 Å of space group P-31c.", "In our tests on five chlorides and bromides, the gap in r²SCAN with a U was up to 1.5 eV too narrow.", "r²SCAN+U+rVV10 can choose the wrong magnetic order, or give one to a crystal that really has none.", "With a U, an order of the d orbitals can distort a crystal far more than it really does."], "caution": "The crystal's structure or ground state is in some doubt; see the notes after the results.", "values": {"filled_shells": {"Tl 6s": {"electrons_per_atom": 2.0, "centre_eV": -3.45, "lower_mark_eV": -4.8, "upper_mark_eV": -0.4}, "Tl 6p": {"electrons_per_atom": 0.8, "centre_eV": null, "lower_mark_eV": null, "upper_mark_eV": -1.4}, "V 3d": {"electrons_per_atom": 3.4, "centre_eV": -1.88, "lower_mark_eV": -3.7, "upper_mark_eV": -0.4}, "Br 4p": {"electrons_per_atom": 5.5, "centre_eV": -2.02, "lower_mark_eV": -3.4, "upper_mark_eV": -0.8}}, "shares_within_0.3_eV_of_the_valence_band_top_percent": {"Br 4p": 54, "V 3d": 29, "Tl 6s": 15, "Ca 3d": 1, "the rest": 1}, "shares_within_0.3_eV_of_the_conduction_band_bottom_percent": {"V 3d": 85, "Br 4p": 12, "Tl 6p": 1, "the rest": 1}, "shares_of_the_highest_filled_state_percent": {"Br 4p": 72, "Tl 6s": 27, "the rest": 1}, "shares_of_the_lowest_empty_state_percent": {"V 3d": 89, "Br 4p": 6, "Tl 6p": 4, "the rest": 1}, "other_spins_edge_below_the_valence_band_top_eV": 0.0, "other_spins_edge_above_the_conduction_band_bottom_eV": 1.25, "top_and_bottom_have_opposite_spins": false}, "structure": {"cell": {"a": 7.089, "b": 12.369, "c": 13.505, "beta": 90.35}, "sites": [["Tl", "4a", 0, 0, 0], ["Ca", "4e", 0, 0.3352, 0.25], ["V", "4e", 0, 0.6682, 0.25], ["Br", "8f", 0.1244, 0.4824, 0.8639], ["Br", "8f", 0.1611, 0.1935, 0.8628], ["Br", "8f", 0.2086, 0.1775, 0.3618]], "relaxed_in": "r²SCAN+U+rVV10 (U = 1 eV on V)", "starting_structure": "a calculated one from the Alexandria database"}, "ground_state": {"method": "r²SCAN+U+rVV10", "program": "our DFT code", "energy_above_hull_meV_per_atom": 48, "magnetic_order": "ferromagnetic", "kind_of_order_is_decided_in_this_method": false}, "notes_on_the_results": {"notes": ["Part of Tl 6p lies far down, among the s bands, which pull its lower mark down to −14.3 eV, and can pull its centre too, which comes out at −4.82 eV, so neither is given as a value.", "The remaining notes are on the crystal's structure and ground state.", "The crystal's relaxation began in space group P-31c with 18 atoms in the primitive cell, and didn't keep that symmetry.", "The magnetic order is undecided, since the lowest states are too close to rank with confidence. The spins lie 7.1 Å or more apart and hardly couple, so they would be paramagnetic at all but the lowest temperatures.", "The gap depends on the order: in r²SCAN+U+rVV10 and on the same k-points, another state, with opposed spins and no net moment, has a gap that is 0.07 eV wider.", "The electrons with a U may settle in several states, and this is the lowest that a search found in this cell."]}, "run_times": {"this_property": ["Our DFT code, r²SCAN+U+rVV10 single point with density of states, 2 runs (18 atoms, 48 k-points, 324-point k-mesh for the density of states, spin-polarised): 3.0 to 3.8 min each on 16 vCPUs (Intel Xeon).", "Of these, the runs added for the analysis of the shells (methods run: r²SCAN+U+rVV10) used 61 vCPU-minutes.", "Of these, the runs added for the analysis of the band edges (methods run: r²SCAN+U+rVV10) used 49 vCPU-minutes.", "A calculation may also rest on runs that weren't added for it."]}}